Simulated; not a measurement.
{"formula": "Ba3MnSb2O9", "space_group": "C2/c", "property": "Mössbauer parameters", "of": {"nucleus": "121Sb"}, "method": {"name": "r²SCAN", "program": "dft", "known_error": "In our tests its isomer shifts missed 16 measured ones by 0.5 mm/s on average, and its quadrupole couplings missed 83 measured ones of various elements, three of them Sb's, by 10% in the median."}, "notes": ["Those differ slightly, which adds to the error of any difference between the runs, and can by itself fail a check.", "The parameters are for atoms at rest. Velocities are for the γ ray of 37.13 keV. They are calculated without the U, on the structure and in the magnetic order that r²SCAN+U gave. The coupling is eQVzz, for the ground level's tabulated quadrupole moment Q of −543 mb (Stone, IAEA, INDC(NDS)-0833, 2021).", "The hyperfine field rests on the calculated magnetic order, leaves out its orbital and dipolar parts, and isn't given as a value. At Sb in Pd₂MnSb it was 15% too large (Phys. Rev. C 13, OSTI 7362589).", "The isomer shift is against InSb, from the density at the nucleus by a straight line that is fitted to the measured shifts of 16 sites. In our tests that line put InSb itself at +0.47 mm/s, and not at zero. How well it ranks similar crystals hasn't been tested.", "Spin–orbit coupling is left out, which can move the gradients at and beside Sb. In our tests it moved some heavy elements' by next to nothing, and Bi's in Bi₂Se₃ by over half.", "The gradients are those of the magnetic state, whose order, uneven filling of the orbitals or slight distortion can give a site a gradient or an asymmetry that the structure's symmetry forbids.", "The remaining notes are on the crystal's structure and ground state.", "In our tests on oxides of divalent Mn or Ni, the gap in r²SCAN with a U was mostly too narrow, by up to 1.8 eV.", "r²SCAN+U can choose the wrong magnetic order, or give one to a crystal that really has none."], "caution": "The crystal's structure or ground state is in some doubt; see the notes after the results.", "structure": {"cell": {"a": 5.917, "b": 10.242, "c": 14.63, "beta": 90.76}, "sites": [["Ba", "4e", 0, 0.0014, 0.25], ["Ba", "8f", 0.0052, 0.333, 0.5889], ["Mn", "4a", 0, 0, 0], ["Sb", "8f", 0.0087, 0.3337, 0.1526], ["O", "4e", 0, 0.4813, 0.25], ["O", "8f", 0.0188, 0.171, 0.0858], ["O", "8f", 0.2245, 0.4144, 0.4219], ["O", "8f", 0.2209, 0.2602, 0.2555], ["O", "8f", 0.2382, 0.0855, 0.9076]], "relaxed_in": "r²SCAN+U (U = 1.7 eV on Mn)", "starting_structure": "a calculated one from the Materials Project"}, "values": {"sites": {"Sb": {"isomer_shift_mm_per_s": 7.29, "quadrupole_coupling_mm_per_s": -0.91, "Vzz_1e21_V_per_m2": 2.08, "asymmetry": 0.44, "Vzz_axis": "at 50° to its shortest bond (to O)", "contact_hyperfine_field_T": null}}}, "ground_state": {"method": "r²SCAN+U", "program": "dft", "energy_above_hull_meV_per_atom": 0, "magnetic_order": "antiferromagnetic"}, "notes_on_the_results": {"notes": ["At Sb the calculation gives a contact hyperfine field of size 19.0 T.", "By Löwdin's projections, Sb's valence shell holds 0.98 s and 1.83 p electrons, of which the p orbital along the axis of Vzz holds 0.61 electrons, and the two across it 0.61 each on average. These counts move charge from anions to cations, so they compare only between sites with like neighbours, and to about 0.03 electron. In our tests an imbalance of under 0.2 electron followed the gradient poorly. In a few test crystals an s electron was worth about −19 mm/s of shift, and a p electron +1.", "The remaining notes are on the crystal's structure and ground state.", "A non-collinear magnetic order, of which none was calculated, is likely to be lower."]}, "run_times": {"this_property": ["r²SCAN single point, 2 runs (60 atoms, spin-polarised): 18 s (12 k-points) and 38 s (48 k-points) on 16 vCPUs.", "r²SCAN single point with electric field gradients (60 atoms, 48 k-points, spin-polarised): 2.1 min on 16 vCPUs (AMD EPYC).", "r²SCAN single point (60 atoms, 48 k-points, spin-polarised): 2.4 min on 16 vCPUs (AMD EPYC).", "Together these used 87 vCPU-minutes."]}}